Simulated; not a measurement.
{"formula": "C8H2Ni2O6", "space_group": "R3m", "property": "band gap", "method": {"name": "HSE06, without phonons or spin–orbit coupling", "program": "dft", "known_error": "In our tests on 44 magnetic insulators of 3d metals, HSE06 missed the measured gap, mostly an edge of absorption, by 0.7 eV on average, and was usually too wide."}, "notes": ["Excitations within a partly filled d shell can absorb light far below this gap.", "Coordinates of k are in the reciprocal axes of the conventional cell.", "The remaining notes are on the crystal's structure and ground state.", "r²SCAN+rVV10 can choose the wrong magnetic order, or give one to a crystal that really has none."], "caution": "The crystal's structure or ground state is in some doubt; see the notes after the results.", "structure": {"cell": {"a": 25.763, "c": 6.704}, "sites": [["Ni", "18c", 0.0078, 0.2971, 0], ["H", "9b", 0.1429, 0.8571, 0.2592], ["H", "9b", 0.1746, 0.8254, 0.9619], ["C", "9b", 0.1497, 0.8503, 0.4138], ["C", "9b", 0.1671, 0.8329, 0.8083], ["C", "18c", 0.0059, 0.4551, 0.3778], ["C", "18c", 0.0245, 0.4649, 0.1729], ["C", "18c", 0.0305, 0.4223, 0.0457], ["O", "18c", 0.0125, 0.3694, 0.1156], ["O", "18c", 0.0521, 0.2821, 0.2051], ["O", "18c", 0.0791, 0.3409, 0.8078]], "relaxed_in": "r²SCAN+rVV10", "starting_structure": "a measured one from the Crystallography Open Database"}, "values": {"band_gap_eV": 3.8, "gap_type": "direct", "valence_top_at": "Γ", "conduction_bottom_at": "Γ", "least_direct_gap_eV": 3.8}, "ground_state": {"method": "r²SCAN+rVV10", "program": "dft", "energy_above_hull_meV_per_atom": 265, "band_gap_eV": 2.03, "magnetic_order": "antiferromagnetic", "kind_of_order_is_decided_in_this_method": false}, "notes_on_the_results": {"notes": ["The conduction bands are as low at the zone-boundary point k = (0.5, 0.5, 0), to within 0.01 eV.", "The remaining notes are on the crystal's structure and ground state.", "The magnetic order is undecided, since the lowest states are too close to rank with confidence.", "The gap depends on the order: in r²SCAN+rVV10 and on the same k-points, another state, with a net moment of 2.0 μB per formula unit, has a gap that is 0.12 eV narrower."]}, "run_times": {"this_property": ["HSE06 single point with band energies (54 atoms, 5 k-points, bands at 4 k-points, spin-polarised): 3.9 min on 32 vCPUs (AMD EPYC)."]}}